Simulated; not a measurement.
{"material": "V₂Ga₅ on AlGaSb₂(001)", "family": "metallic compounds on III–V and II–VI semiconductors", "design": {"semiconductor": "AlGaSb2", "face": "(001)", "contact": "V2Ga5"}, "name": "V₂Ga₅ on AlGaSb₂(001)", "semiconductor": "AlGaSb2", "semiconductor_face": "(001)", "contact": "V2Ga5", "contact_structure": "relaxed from COD 9008112", "contact_space_group": "P4/mbm", "spin": "none, so any magnetic order is left out", "terminating_element": null, "segregated_element": null, "method": "Periodic cells of alternating semiconductor and contact, each with two interfaces and its own orientation of the contact, which takes the strain. The learned potential PET-MAD chose each cell's endings and arrangement. Our DFT code then relaxed all but the semiconductor's middle in r²SCAN (PAW, 480 eV). A barrier joins r²SCAN's Fermi level to the bulk's HSE06 band edges through the electrostatic potential in that middle, with spin–orbit coupling in the valence edge. It and the interface energy are means of the cell's two interfaces. The interface energy is against the bulk semiconductor and the strained contact, whose strain energy is the learned potential's, at the chemical potentials given, which are in the middle of any range that is left free, and against the pure element for any added atoms. That with no reservoir has each cell at the potentials that favour it least, of those that the two crystals allow with the difference between the two mixed elements held as given. A relaxation has settled once its forces are under 0.12 eV/Å and the next step promises under 0.03 eV, or once they are under 0.35 eV/Å and two steps have gained under 0.03 eV.", "check_against_measurements": {"summary": "This method failed its comparison with measurements on such contacts. Against 47 published barriers of cleanly laid contacts on III–V crystals, nearly all pure metals and two on an antimony-covered face, it was 0.30 eV off (root mean square), and 0.19 eV too low on average. The difference between two contacts on one crystal was 0.22 eV off, which is worse than the 0.17 eV of predicting none, though the difference between two semiconductors under one metal did beat that. These compounds, the ordered alloys and interface energies are unchecked. So these values are this method's, and aren't known to be a real contact's.", "properties": {}}, "notes": ["every interface is clean and at 0 K; the search lets the outer 3 to 4 Å of each crystal mix, which for a reactive metal can take up most or all of the contact, as that may be only 11 Å thick", "the search is short and can miss the lowest arrangement, and the barriers have no image lowering or band bending", "the k-mesh is shifted to leave out the zone's centre, so states at a band's very edge aren't sampled; a negative barrier means that the Fermi level lies in the band, and its size is rough", "VASP supplied the band edges' small steps from the k-mesh to the true extrema, and the spin–orbit shift", "the two mixed elements' chemical potentials differ as the energies of formation of AlSb and GaSb do, or as nearly as the contact allows", "AlGaSb₂ is an ordered crystal, which stands for the alloy with equal parts", "a parent compound's calculated gap is 0.2 to 0.4 eV too narrow, so this crystal's is probably narrower than the real alloy's"], "caution": "Some of these results are doubtful; see the notes after them.", "electron_barrier_eV": 0.56, "hole_barrier_eV": 0.29, "hse06_band_gap_eV": 0.85, "interface_energy_J_per_m2": 1.12, "interface_energy_with_no_reservoir_J_per_m2": 1.31, "values_are": "means over the cells", "cells_without_a_result": 0, "barrier_standard_error_eV": 0.1, "barrier_standard_error_is": "from the 0.14 eV by which such a contact's cells usually scatter", "chemical_potentials_against_the_elements_eV": {"Al": -0.26, "Ga": -0.19, "Sb": -0.27, "V": -0.47}, "cells": [{"contact_face": "(100)", "contact_strains_percent": [-1.5, -2.1], "area_angstrom2": 114.0, "formula": "Al25Ga88Sb53V29", "electron_barrier_eV": 0.61, "hole_barrier_eV": 0.24, "interface_energy_J_per_m2": 1.04, "rough_electron_barriers_at_the_semiconductors_upper_and_lower_faces_from_the_field_in_its_middle_eV": [0.53, 0.68], "k_mesh": [4, 2, 1], "largest_force_eV_per_angstrom": 0.016, "relaxation_settled": true, "thickest_mixed_layer_angstrom": 0.0, "contact_atoms": 93, "contact_atoms_over_3.6_angstrom_from_the_semiconductors": 62, "structure_from_the_learned_potential": {"lattice_angstrom": [[8.716, 0.0, 0.0], [0.0, 13.075, 0.0], [0.107, 2.759, 38.695]], "species": ["Ga", "Ga", "Ga", "Ga", "Ga", "Ga", "Ga", "Ga", "Ga", "Ga", "V", "V", "V", "V", "V", "Ga", "Ga", "Ga", "Ga", "Ga", "Ga", "Ga", "Ga", "V", "V", "Ga", "Ga", "V", "V", "V", "Sb", "Sb", "Sb", "Sb", "Sb", "Al", "Al", "Al", "Al", "Al", "Al", "Sb", "Sb", "Sb", "Sb", "Sb", "Sb", "Ga", "Ga", "Ga", "Ga", "Ga", "Ga", "Sb", "Sb", "Sb", "Sb", "Sb", "Sb", "Al", "Al", "Al", "Al", "Al", "Al", "Sb", "Sb", "Sb", "Sb", "Sb", "Sb", "Ga", "Ga", "Ga", "Ga", "Ga", "Ga", "Sb", "Sb", "Sb", "Sb", "Sb", "Sb", "Al", "Al", "Al", "Al", "Al", "Al", "Sb", "Sb", "Sb", "Sb", "Sb", "Sb", "Ga", "Ga", "Ga", "Ga", "Ga", "Ga", "Sb", "Sb", "Sb", "Sb", "Sb", "Sb", "Al", "Al", "Al", "Al", "Al", "Al", "Sb", "Sb", "Sb", "Sb", "Sb", "Sb", "Ga", "Ga", "Ga", "Ga", "Ga", "Ga", "Sb", "Sb", "Sb", "Sb", "Sb", "Sb", "Al", "Ga", "Ga", "Ga", "Ga", "V", "V", "V", "V", "Ga", "Ga", "Ga", "Ga", "Ga", "Ga", "Ga", "Ga", "Ga", "Ga", "V", "V", "V", "V", "V", "Ga", "Ga", "Ga", "Ga", "Ga", "Ga", "Ga", "Ga", "Ga", "Ga", "Ga", "Ga", "Ga", "Ga", "Ga", "V", "V", "V", "V", "V", "Ga", "Ga", "Ga", "Ga", "Ga", "Ga", "Ga", "Ga", "Ga", "Ga", "V", "V", "V", "V", "V", "Ga", "Ga", "Ga", "Ga", "Ga"], "cartesian_positions_angstrom": [[7.871, 6.545, -16.404], [7.908, 9.155, -16.338], [7.908, 3.933, -16.337], [7.923, 11.773, -16.289], [7.92, 1.313, -16.299], [1.76, 6.538, -15.903], [1.756, 3.902, -15.863], [1.756, 9.174, -15.864], [1.811, 11.793, -15.799], [1.809, 1.283, -15.799], [6.318, 7.837, -14.786], [6.32, 5.245, -14.783], [6.326, 2.641, -14.755], [6.327, 10.436, -14.75], [6.317, 13.081, -14.73], [4.071, 9.145, -14.442], [4.073, 3.933, -14.439], [4.192, 6.54, -14.064], [4.191, 11.762, -13.987], [4.192, 1.314, -13.983], [8.422, 6.538, -13.766], [8.512, 9.155, -13.704], [8.512, 3.92, -13.703], [1.981, 5.326, -13.67], [1.979, 7.752, -13.671], [8.466, 11.761, -13.611], [8.467, 1.317, -13.623], [2.022, 10.514, -13.586], [2.023, 2.564, -13.587], [2.023, 13.076, -13.42], [6.094, 8.821, -12.152], [6.099, 4.262, -12.149], [6.396, 13.082, -12.051], [3.094, 9.043, -11.634], [3.096, 4.032, -11.633], [2.001, 6.538, -11.196], [2.168, 11.669, -11.101], [2.18, 1.408, -11.104], [6.369, 6.544, -10.604], [6.52, 10.92, -10.494], [6.53, 2.168, -10.49], [8.721, 6.537, -9.337], [0.163, 2.14, -9.29], [0.152, 10.935, -9.29], [4.127, 6.538, -9.201], [4.222, 11.019, -9.176], [4.229, 2.056, -9.18], [-0.003, -0.0, -7.711], [8.746, 4.347, -7.745], [8.746, 8.726, -7.745], [4.37, 0.0, -7.588], [4.328, 4.326, -7.716], [4.328, 8.748, -7.716], [6.537, 13.075, -6.152], [6.537, 4.358, -6.152], [6.537, 8.716, -6.152], [2.179, 0.0, -6.152], [2.179, 4.358, -6.152], [2.179, 8.716, -6.152], [6.537, 10.896, -4.608], [6.537, 2.179, -4.608], [6.537, 6.537, -4.608], [2.179, 10.896, -4.608], [2.179, 2.179, -4.608], [2.179, 6.537, -4.608], [0.0, 10.896, -3.064], [8.716, 2.179, -3.064], [8.716, 6.537, -3.064], [4.358, 10.896, -3.064], [4.358, 2.179, -3.064], [4.358, 6.537, -3.064], [0.0, 0.0, -1.532], [8.716, 4.358, -1.532], [8.716, 8.716, -1.532], [4.358, 0.0, -1.532], [4.358, 4.358, -1.532], [4.358, 8.716, -1.532], [6.537, 13.075, 0.0], [6.537, 4.358, 0.0], [6.537, 8.716, 0.0], [2.179, 0.0, 0.0], [2.179, 4.358, 0.0], [2.179, 8.716, 0.0], [6.537, 10.896, 1.544], [6.537, 2.179, 1.544], [6.537, 6.537, 1.544], [2.179, 10.896, 1.544], [2.179, 2.179, 1.544], [2.179, 6.537, 1.544], [0.0, 10.896, 3.088], [8.716, 2.179, 3.088], [8.716, 6.537, 3.088], [4.358, 10.896, 3.088], [4.358, 2.179, 3.088], [4.358, 6.537, 3.088], [0.0, 0.0, 4.62], [8.716, 4.358, 4.62], [8.716, 8.716, 4.62], [4.358, 0.0, 4.62], [4.358, 4.358, 4.62], [4.358, 8.716, 4.62], [6.537, 13.075, 6.152], [6.537, 4.358, 6.152], [6.537, 8.716, 6.152], [2.179, 0.0, 6.152], [2.179, 4.358, 6.152], [2.179, 8.716, 6.152], [6.519, 10.899, 7.671], [6.52, 2.174, 7.679], [6.554, 6.541, 7.675], [2.165, 10.897, 7.681], [2.183, 2.165, 7.72], [2.177, 6.549, 7.71], [8.688, 10.877, 9.196], [4.35, 10.918, 9.213], [8.675, 2.089, 9.23], [4.398, 6.582, 9.232], [8.694, 6.544, 9.255], [4.386, 2.137, 9.278], [0.018, 4.29, 10.701], [4.401, 4.379, 10.724], [4.454, 8.772, 10.782], [8.616, 12.984, 10.809], [8.69, 8.749, 10.804], [4.411, 13.019, 10.852], [2.195, 4.383, 12.184], [2.217, 8.767, 12.208], [2.126, 0.035, 12.256], [6.571, 4.398, 12.308], [6.543, 9.082, 12.494], [6.531, 12.748, 12.535], [7.77, 6.683, 13.179], [1.641, 6.577, 13.655], [2.019, 2.243, 13.778], [2.038, 10.926, 13.793], [6.449, 2.709, 14.511], [6.432, 10.671, 14.846], [6.397, 5.308, 15.018], [6.404, 7.968, 15.012], [6.437, 0.192, 15.05], [4.131, 6.69, 15.065], [4.09, 4.101, 15.166], [4.18, 1.434, 15.166], [4.162, 9.32, 15.158], [4.184, 11.926, 15.18], [8.608, 9.317, 15.495], [8.614, 11.923, 15.506], [8.598, 1.455, 15.586], [8.603, 4.095, 15.658], [8.564, 6.694, 15.691], [2.043, 2.751, 16.242], [2.062, 7.983, 16.243], [2.066, 0.13, 16.269], [2.047, 10.63, 16.256], [2.056, 5.422, 16.28], [6.301, 1.424, 17.337], [6.278, 4.068, 17.296], [6.189, 6.684, 17.276], [6.246, 9.315, 17.218], [6.237, 11.888, 17.259], [3.692, 1.461, 17.788], [3.668, 4.075, 17.813], [3.649, 6.69, 17.802], [3.644, 9.303, 17.804], [3.652, 11.924, 17.82], [1.065, 1.459, 18.355], [1.038, 4.068, 18.35], [1.059, 6.688, 18.354], [1.01, 9.305, 18.302], [1.026, 11.926, 18.325], [5.238, 2.766, 19.422], [5.19, 5.392, 19.484], [5.191, 7.997, 19.443], [5.203, 10.607, 19.429], [5.192, 0.141, 19.491], [7.443, 1.456, 19.81], [7.442, 4.074, 19.787], [7.443, 6.682, 19.733], [7.437, 9.299, 19.7], [7.447, 11.922, 19.729], [3.102, 1.459, 20.42], [3.098, 4.071, 20.421], [3.082, 6.689, 20.408], [3.076, 9.303, 20.385], [3.08, 11.915, 20.4], [0.858, 2.763, 20.734], [0.833, 5.371, 20.696], [0.825, 7.992, 20.668], [0.828, 10.612, 20.669], [0.833, 0.16, 20.695], [5.393, 1.454, 21.862], [5.391, 4.066, 21.859], [5.446, 6.683, 21.785], [5.364, 9.297, 21.818], [5.444, 11.91, 21.783]]}, "structure_relaxed_in_r2scan": {"lattice_angstrom": [[8.716, 0.0, 0.0], [0.0, 13.075, 0.0], [0.132, 2.757, 38.712]], "species": ["Ga", "Ga", "Ga", "Ga", "Ga", "Ga", "Ga", "Ga", "Ga", "Ga", "V", "V", "V", "V", "V", "Ga", "Ga", "Ga", "Ga", "Ga", "Ga", "Ga", "Ga", "V", "V", "Ga", "Ga", "V", "V", "V", "Sb", "Sb", "Sb", "Sb", "Sb", "Al", "Al", "Al", "Al", "Al", "Al", "Sb", "Sb", "Sb", "Sb", "Sb", "Sb", "Ga", "Ga", "Ga", "Ga", "Ga", "Ga", "Sb", "Sb", "Sb", "Sb", "Sb", "Sb", "Al", "Al", "Al", "Al", "Al", "Al", "Sb", "Sb", "Sb", "Sb", "Sb", "Sb", "Ga", "Ga", "Ga", "Ga", "Ga", "Ga", "Sb", "Sb", "Sb", "Sb", "Sb", "Sb", "Al", "Al", "Al", "Al", "Al", "Al", "Sb", "Sb", "Sb", "Sb", "Sb", "Sb", "Ga", "Ga", "Ga", "Ga", "Ga", "Ga", "Sb", "Sb", "Sb", "Sb", "Sb", "Sb", "Al", "Al", "Al", "Al", "Al", "Al", "Sb", "Sb", "Sb", "Sb", "Sb", "Sb", "Ga", "Ga", "Ga", "Ga", "Ga", "Ga", "Sb", "Sb", "Sb", "Sb", "Sb", "Sb", "Al", "Ga", "Ga", "Ga", "Ga", "V", "V", "V", "V", "Ga", "Ga", "Ga", "Ga", "Ga", "Ga", "Ga", "Ga", "Ga", "Ga", "V", "V", "V", "V", "V", "Ga", "Ga", "Ga", "Ga", "Ga", "Ga", "Ga", "Ga", "Ga", "Ga", "Ga", "Ga", "Ga", "Ga", "Ga", "V", "V", "V", "V", "V", "Ga", "Ga", "Ga", "Ga", "Ga", "Ga", "Ga", "Ga", "Ga", "Ga", "V", "V", "V", "V", "V", "Ga", "Ga", "Ga", "Ga", "Ga"], "cartesian_positions_angstrom": [[7.847, 6.536, -16.372], [7.863, 9.152, -16.307], [7.863, 3.92, -16.305], [7.877, 11.766, -16.283], [7.872, 1.308, -16.292], [1.743, 6.536, -15.894], [1.712, 3.898, -15.872], [1.713, 9.174, -15.873], [1.784, 11.785, -15.799], [1.784, 1.29, -15.801], [6.229, 7.83, -14.78], [6.231, 5.241, -14.775], [6.245, 2.635, -14.748], [6.244, 10.439, -14.748], [6.227, 13.074, -14.756], [4.0, 9.149, -14.466], [4.001, 3.924, -14.462], [4.093, 6.537, -14.126], [4.109, 11.766, -14.04], [4.107, 1.306, -14.044], [8.34, 6.536, -13.723], [8.408, 9.155, -13.703], [8.408, 3.916, -13.701], [1.891, 5.27, -13.673], [1.891, 7.801, -13.669], [8.39, 11.758, -13.629], [8.391, 1.315, -13.633], [1.936, 10.478, -13.588], [1.935, 2.595, -13.588], [1.935, 13.073, -13.4], [5.989, 8.804, -12.144], [5.987, 4.27, -12.142], [6.332, 13.074, -12.049], [3.007, 9.048, -11.595], [3.007, 4.024, -11.595], [2.043, 6.536, -11.17], [2.195, 11.639, -11.082], [2.194, 1.434, -11.082], [6.398, 6.538, -10.622], [6.556, 10.917, -10.525], [6.558, 2.157, -10.525], [8.739, 6.537, -9.321], [0.17, 2.149, -9.268], [0.169, 10.925, -9.269], [4.138, 6.538, -9.221], [4.256, 11.034, -9.178], [4.257, 2.041, -9.178], [-0.006, -0.0, -7.699], [8.748, 4.352, -7.728], [8.748, 8.722, -7.728], [4.377, -0.0, -7.574], [4.326, 4.316, -7.713], [4.326, 8.758, -7.713], [6.537, 13.075, -6.152], [6.537, 4.358, -6.152], [6.537, 8.716, -6.152], [2.179, 0.0, -6.152], [2.179, 4.358, -6.152], [2.179, 8.716, -6.152], [6.537, 10.896, -4.608], [6.537, 2.179, -4.608], [6.537, 6.537, -4.608], [2.179, 10.896, -4.608], [2.179, 2.179, -4.608], [2.179, 6.537, -4.608], [0.0, 10.896, -3.064], [8.716, 2.179, -3.064], [8.716, 6.537, -3.064], [4.358, 10.896, -3.064], [4.358, 2.179, -3.064], [4.358, 6.537, -3.064], [0.0, 0.0, -1.532], [8.716, 4.358, -1.532], [8.716, 8.716, -1.532], [4.358, 0.0, -1.532], [4.358, 4.358, -1.532], [4.358, 8.716, -1.532], [6.537, 13.075, 0.0], [6.537, 4.358, 0.0], [6.537, 8.716, 0.0], [2.179, 0.0, 0.0], [2.179, 4.358, 0.0], [2.179, 8.716, 0.0], [6.537, 10.896, 1.544], [6.537, 2.179, 1.544], [6.537, 6.537, 1.544], [2.179, 10.896, 1.544], [2.179, 2.179, 1.544], [2.179, 6.537, 1.544], [0.0, 10.896, 3.088], [8.716, 2.179, 3.088], [8.716, 6.537, 3.088], [4.358, 10.896, 3.088], [4.358, 2.179, 3.088], [4.358, 6.537, 3.088], [0.0, 0.0, 4.62], [8.716, 4.358, 4.62], [8.716, 8.716, 4.62], [4.358, 0.0, 4.62], [4.358, 4.358, 4.62], [4.358, 8.716, 4.62], [6.537, 13.075, 6.152], [6.537, 4.358, 6.152], [6.537, 8.716, 6.152], [2.179, 0.0, 6.152], [2.179, 4.358, 6.152], [2.179, 8.716, 6.152], [6.519, 10.901, 7.681], [6.525, 2.174, 7.694], [6.558, 6.541, 7.688], [2.188, 10.896, 7.689], [2.195, 2.161, 7.731], [2.184, 6.553, 7.713], [8.705, 10.898, 9.198], [4.361, 10.912, 9.244], [8.69, 2.104, 9.249], [4.397, 6.592, 9.239], [8.711, 6.552, 9.268], [4.393, 2.16, 9.302], [0.062, 4.304, 10.721], [4.413, 4.413, 10.747], [4.474, 8.759, 10.811], [8.638, 12.998, 10.823], [8.717, 8.776, 10.791], [4.421, 13.034, 10.86], [2.223, 4.391, 12.25], [2.228, 8.766, 12.237], [2.147, 0.025, 12.287], [6.596, 4.346, 12.303], [6.58, 9.092, 12.507], [6.537, 12.712, 12.53], [7.682, 6.634, 13.197], [1.552, 6.596, 13.671], [2.001, 2.232, 13.839], [1.994, 10.912, 13.82], [6.4, 2.71, 14.539], [6.382, 10.672, 14.883], [6.33, 5.322, 15.06], [6.342, 7.96, 15.04], [6.386, 0.155, 15.056], [4.064, 6.689, 15.076], [4.057, 4.102, 15.175], [4.166, 1.409, 15.223], [4.101, 9.308, 15.177], [4.132, 11.913, 15.216], [8.56, 9.3, 15.572], [8.581, 11.913, 15.549], [8.532, 1.436, 15.707], [8.543, 4.086, 15.695], [8.516, 6.676, 15.702], [1.98, 2.754, 16.292], [1.998, 7.981, 16.272], [2.014, 0.123, 16.311], [1.991, 10.607, 16.309], [1.999, 5.403, 16.295], [6.278, 1.418, 17.346], [6.27, 4.068, 17.319], [6.201, 6.68, 17.305], [6.229, 9.306, 17.25], [6.214, 11.885, 17.288], [3.682, 1.454, 17.796], [3.66, 4.076, 17.809], [3.636, 6.677, 17.791], [3.628, 9.287, 17.822], [3.63, 11.915, 17.84], [1.034, 1.454, 18.379], [1.001, 4.066, 18.371], [1.032, 6.675, 18.364], [0.99, 9.29, 18.346], [1.016, 11.923, 18.365], [5.219, 2.759, 19.449], [5.171, 5.384, 19.513], [5.174, 7.979, 19.474], [5.194, 10.602, 19.457], [5.187, 0.127, 19.507], [7.42, 1.452, 19.82], [7.421, 4.063, 19.8], [7.413, 6.669, 19.79], [7.416, 9.288, 19.738], [7.418, 11.918, 19.791], [3.079, 1.453, 20.423], [3.071, 4.059, 20.424], [3.055, 6.675, 20.414], [3.048, 9.293, 20.394], [3.058, 11.91, 20.427], [0.85, 2.755, 20.76], [0.818, 5.368, 20.723], [0.805, 7.976, 20.696], [0.808, 10.607, 20.696], [0.819, 0.151, 20.723], [5.366, 1.454, 21.868], [5.359, 4.058, 21.868], [5.411, 6.672, 21.819], [5.348, 9.293, 21.831], [5.409, 11.914, 21.817]]}}, {"contact_face": "(100)", "contact_strains_percent": [3.2, -6.6], "area_angstrom2": 114.0, "formula": "Al24Ga113Sb54V40", "electron_barrier_eV": 0.5, "hole_barrier_eV": 0.34, "interface_energy_J_per_m2": 1.19, "rough_electron_barriers_at_the_semiconductors_upper_and_lower_faces_from_the_field_in_its_middle_eV": [0.44, 0.56], "k_mesh": [4, 2, 1], "largest_force_eV_per_angstrom": 0.215, "relaxation_settled": true, "thickest_mixed_layer_angstrom": 0.0, "contact_atoms": 125, "contact_atoms_over_3.6_angstrom_from_the_semiconductors": 85, "structure_from_the_learned_potential": {"lattice_angstrom": [[4.358, 8.716, 0.0], [-8.716, 8.716, 0.0], [2.689, -5.847, 43.299]], "species": ["Ga", "Ga", "Ga", "Ga", "Ga", "Ga", "Ga", "Ga", "Ga", "Ga", "V", "V", "V", "V", "V", "Ga", "Ga", "Ga", "Ga", "Ga", "Ga", "Ga", "Ga", "Ga", "Ga", "V", "V", "V", "V", "V", "Ga", "Ga", "Ga", "Ga", "Ga", "Sb", "Sb", "Sb", "Sb", "Sb", "Sb", "Al", "Al", "Al", "Al", "Al", "Al", "Sb", "Sb", "Sb", "Sb", "Sb", "Sb", "Ga", "Ga", "Ga", "Ga", "Ga", "Ga", "Sb", "Sb", "Sb", "Sb", "Sb", "Sb", "Al", "Al", "Al", "Al", "Al", "Al", "Sb", "Sb", "Sb", "Sb", "Sb", "Sb", "Ga", "Ga", "Ga", "Ga", "Ga", "Ga", "Sb", "Sb", "Sb", "Sb", "Sb", "Sb", "Al", "Al", "Al", "Al", "Al", "Al", "Sb", "Sb", "Sb", "Sb", "Sb", "Sb", "Ga", "Ga", "Ga", "Ga", "Ga", "Ga", "Sb", "Sb", "Sb", "Sb", "Sb", "Sb", "Al", "Al", "Al", "Al", "Al", "Al", "Sb", "Sb", "Sb", "Sb", "Sb", "Sb", "Ga", "Ga", "Ga", "Sb", "Ga", "Ga", "Sb", "Sb", "Sb", "Sb", "Sb", "V", "V", "V", "Ga", "V", "V", "Ga", "Ga", "Ga", "Ga", "Ga", "Ga", "Ga", "Ga", "Ga", "V", "V", "V", "V", "V", "Ga", "Ga", "Ga", "Ga", "Ga", "Ga", "Ga", "Ga", "Ga", "Ga", "Ga", "Ga", "Ga", "Ga", "Ga", "V", "V", "V", "V", "V", "Ga", "Ga", "Ga", "Ga", "Ga", "Ga", "Ga", "Ga", "Ga", "Ga", "V", "V", "V", "V", "V", "Ga", "Ga", "Ga", "Ga", "Ga", "Ga", "Ga", "Ga", "Ga", "Ga", "Ga", "Ga", "Ga", "Ga", "Ga", "V", "V", "V", "V", "V", "Ga", "Ga", "Ga", "Ga", "Ga", "Ga", "Ga", "Ga", "Ga", "Ga", "V", "V", "V", "V", "V", "Ga", "Ga", "Ga", "Ga", "Ga"], "cartesian_positions_angstrom": [[-6.888, 7.273, -17.845], [-1.664, 7.243, -17.811], [3.569, 7.262, -17.81], [-4.274, 7.242, -17.81], [0.961, 7.223, -17.787], [-2.266, 13.403, -17.276], [-4.897, 13.427, -17.264], [-3.997, 4.704, -17.258], [1.203, 4.636, -17.179], [-1.372, 4.68, -17.18], [-0.452, 8.848, -16.284], [-5.673, 8.849, -16.284], [-8.319, 8.863, -16.259], [-3.091, 8.848, -16.27], [2.152, 8.848, -16.252], [-4.608, 11.069, -15.789], [0.631, 11.057, -15.761], [-1.988, 11.006, -15.565], [-1.117, 2.317, -15.494], [-7.223, 10.969, -15.43], [-6.748, 6.767, -15.203], [-4.999, 15.428, -15.144], [-1.51, 6.777, -15.124], [1.085, 6.748, -15.109], [-4.128, 6.761, -15.093], [-3.493, 13.202, -15.032], [-0.942, 13.23, -15.023], [-6.129, 13.182, -14.966], [-2.674, 4.491, -14.96], [-0.037, 4.482, -14.784], [0.098, 0.175, -13.778], [0.05, 9.179, -13.706], [-4.369, 9.227, -13.682], [0.254, 11.762, -13.204], [-4.67, 11.761, -13.209], [-2.207, 13.108, -12.525], [-1.735, 4.383, -12.414], [1.689, 4.365, -12.409], [2.272, 8.699, -12.245], [-2.166, 8.697, -12.207], [-6.525, 8.688, -12.145], [-2.176, 10.947, -10.822], [-2.124, 2.216, -10.808], [2.141, 6.489, -10.774], [-6.58, 10.941, -10.767], [-2.132, 6.486, -10.754], [-2.195, 15.168, -10.754], [0.018, 10.943, -9.281], [-4.347, 6.49, -9.248], [-4.36, 10.94, -9.264], [-4.383, 15.197, -9.235], [0.009, 6.562, -9.178], [-0.006, 2.181, -9.179], [-4.354, 4.346, -7.683], [-4.359, 8.724, -7.731], [-4.362, 13.053, -7.67], [-0.003, -0.021, -7.695], [-0.0, 4.361, -7.674], [0.001, 8.776, -7.694], [-2.179, 13.075, -6.152], [-6.537, 8.716, -6.152], [2.179, 4.358, -6.152], [2.179, 8.716, -6.152], [-2.179, 4.358, -6.152], [-2.179, 8.716, -6.152], [-2.179, 10.896, -4.608], [-6.537, 6.537, -4.608], [-6.537, 10.896, -4.608], [2.179, 6.537, -4.608], [-2.179, 2.179, -4.608], [-2.179, 6.537, -4.608], [0.0, 10.896, -3.064], [-4.358, 6.537, -3.064], [-4.358, 10.896, -3.064], [-4.358, 15.254, -3.064], [0.0, 2.179, -3.064], [0.0, 6.537, -3.064], [-4.358, 4.358, -1.532], [-4.358, 8.716, -1.532], [-4.358, 13.075, -1.532], [0.0, 0.0, -1.532], [0.0, 4.358, -1.532], [0.0, 8.716, -1.532], [-2.179, 13.075, 0.0], [-6.537, 8.716, 0.0], [2.179, 4.358, 0.0], [2.179, 8.716, 0.0], [-2.179, 4.358, 0.0], [-2.179, 8.716, 0.0], [-2.179, 10.896, 1.544], [-6.537, 6.537, 1.544], [-6.537, 10.896, 1.544], [2.179, 6.537, 1.544], [-2.179, 2.179, 1.544], [-2.179, 6.537, 1.544], [0.0, 10.896, 3.088], [-4.358, 6.537, 3.088], [-4.358, 10.896, 3.088], [-4.358, 15.254, 3.088], [0.0, 2.179, 3.088], [0.0, 6.537, 3.088], [-4.358, 4.358, 4.62], [-4.358, 8.716, 4.62], [-4.358, 13.075, 4.62], [0.0, 0.0, 4.62], [0.0, 4.358, 4.62], [0.0, 8.716, 4.62], [-2.179, 13.075, 6.152], [-6.537, 8.716, 6.152], [2.179, 4.358, 6.152], [2.179, 8.716, 6.152], [-2.179, 4.358, 6.152], [-2.179, 8.716, 6.152], [-2.172, 10.919, 7.72], [-6.522, 6.517, 7.694], [-6.566, 10.889, 7.695], [2.137, 6.546, 7.607], [-2.166, 2.21, 7.74], [-2.144, 6.508, 7.716], [-4.448, 15.227, 9.135], [-4.342, 6.289, 9.2], [0.089, 6.358, 9.231], [-4.394, 10.855, 9.261], [0.021, 2.31, 9.309], [-0.006, 10.938, 9.318], [-4.351, 8.548, 10.56], [0.031, 8.617, 10.593], [-8.69, 8.724, 10.582], [-5.286, 13.024, 11.14], [0.504, 4.293, 11.174], [-0.076, 12.742, 11.333], [-2.456, 14.127, 11.638], [-2.043, 5.371, 11.71], [-6.533, 8.383, 12.132], [2.246, 8.513, 12.177], [-2.177, 8.358, 12.24], [2.0, 4.218, 13.485], [-4.106, 12.979, 13.564], [-0.521, 4.236, 13.626], [-1.74, 2.022, 13.685], [-1.359, 12.916, 13.696], [-3.276, 4.224, 13.735], [-2.624, 10.744, 13.735], [-5.212, 10.679, 13.749], [0.873, 1.965, 13.76], [0.014, 10.656, 13.87], [0.495, 6.439, 14.07], [3.109, 6.388, 14.095], [-4.703, 6.418, 14.161], [-2.992, 15.063, 14.425], [-2.099, 6.3, 14.536], [-6.245, 8.563, 14.831], [1.581, 8.553, 14.858], [-3.618, 8.564, 14.868], [-1.018, 8.538, 14.887], [4.206, 8.549, 14.879], [-5.334, 12.739, 15.832], [0.808, 4.048, 15.849], [-2.727, 12.739, 15.897], [-1.804, 3.988, 15.918], [-0.094, 12.726, 15.96], [2.789, 10.155, 16.381], [-2.431, 10.179, 16.398], [-5.044, 10.166, 16.407], [-7.665, 10.166, 16.402], [0.176, 10.117, 16.478], [-7.436, 7.588, 17.005], [-4.82, 7.559, 16.976], [3.021, 7.554, 16.965], [-2.206, 7.608, 17.033], [0.411, 7.514, 16.968], [-6.485, 11.721, 18.032], [-3.876, 11.713, 18.064], [-0.381, 2.988, 18.05], [-1.26, 11.706, 18.087], [1.363, 11.699, 18.078], [0.714, 5.244, 18.334], [-5.384, 13.969, 18.331], [-1.903, 5.244, 18.36], [-2.774, 13.968, 18.356], [-4.518, 5.253, 18.362], [-7.561, 9.604, 19.038], [-4.95, 9.594, 19.028], [2.9, 9.589, 19.024], [-2.338, 9.603, 19.057], [0.286, 9.589, 19.069], [-6.064, 7.356, 19.353], [-3.452, 7.355, 19.36], [-4.321, 16.069, 19.352], [-0.834, 7.346, 19.355], [1.786, 7.344, 19.343], [0.874, 3.21, 20.388], [-5.233, 11.921, 20.39], [-1.738, 3.208, 20.394], [-2.619, 11.935, 20.405], [0.001, 11.926, 20.406], [-2.886, 14.501, 20.97], [-4.631, 5.78, 20.971], [-5.499, 14.487, 20.953], [-2.014, 5.776, 20.962], [0.603, 5.776, 20.957], [-7.508, 8.355, 21.526], [-4.898, 8.348, 21.529], [2.952, 8.343, 21.513], [-2.285, 8.35, 21.526], [0.333, 8.347, 21.519], [2.031, 4.202, 22.561], [-4.073, 12.921, 22.569], [-0.584, 4.205, 22.564], [-1.461, 12.928, 22.576], [-3.201, 4.212, 22.57], [0.916, 1.958, 22.882], [-5.188, 10.662, 22.878], [-1.697, 1.949, 22.853], [-2.576, 10.675, 22.882], [0.04, 10.679, 22.863], [-3.016, 15.024, 23.59], [-4.756, 6.309, 23.593], [3.092, 6.308, 23.562], [-2.138, 6.315, 23.562], [0.478, 6.308, 23.571], [-6.257, 8.543, 23.888], [-3.649, 8.556, 23.872], [4.202, 8.556, 23.856], [-1.033, 8.563, 23.85], [1.588, 8.558, 23.842], [0.8, 4.014, 24.942], [-5.301, 12.678, 24.908], [-1.818, 3.966, 24.9], [-2.688, 12.739, 24.96], [-0.071, 12.753, 24.958]]}, "structure_relaxed_in_r2scan": {"lattice_angstrom": [[4.358, 8.716, 0.0], [-8.716, 8.716, 0.0], [2.681, -5.875, 43.306]], "species": ["Ga", "Ga", "Ga", "Ga", "Ga", "Ga", "Ga", "Ga", "Ga", "Ga", "V", "V", "V", "V", "V", "Ga", "Ga", "Ga", "Ga", "Ga", "Ga", "Ga", "Ga", "Ga", "Ga", "V", "V", "V", "V", "V", "Ga", "Ga", "Ga", "Ga", "Ga", "Sb", "Sb", "Sb", "Sb", "Sb", "Sb", "Al", "Al", "Al", "Al", "Al", "Al", "Sb", "Sb", "Sb", "Sb", "Sb", "Sb", "Ga", "Ga", "Ga", "Ga", "Ga", "Ga", "Sb", "Sb", "Sb", "Sb", "Sb", "Sb", "Al", "Al", "Al", "Al", "Al", "Al", "Sb", "Sb", "Sb", "Sb", "Sb", "Sb", "Ga", "Ga", "Ga", "Ga", "Ga", "Ga", "Sb", "Sb", "Sb", "Sb", "Sb", "Sb", "Al", "Al", "Al", "Al", "Al", "Al", "Sb", "Sb", "Sb", "Sb", "Sb", "Sb", "Ga", "Ga", "Ga", "Ga", "Ga", "Ga", "Sb", "Sb", "Sb", "Sb", "Sb", "Sb", "Al", "Al", "Al", "Al", "Al", "Al", "Sb", "Sb", "Sb", "Sb", "Sb", "Sb", "Ga", "Ga", "Ga", "Sb", "Ga", "Ga", "Sb", "Sb", "Sb", "Sb", "Sb", "V", "V", "V", "Ga", "V", "V", "Ga", "Ga", "Ga", "Ga", "Ga", "Ga", "Ga", "Ga", "Ga", "V", "V", "V", "V", "V", "Ga", "Ga", "Ga", "Ga", "Ga", "Ga", "Ga", "Ga", "Ga", "Ga", "Ga", "Ga", "Ga", "Ga", "Ga", "V", "V", "V", "V", "V", "Ga", "Ga", "Ga", "Ga", "Ga", "Ga", "Ga", "Ga", "Ga", "Ga", "V", "V", "V", "V", "V", "Ga", "Ga", "Ga", "Ga", "Ga", "Ga", "Ga", "Ga", "Ga", "Ga", "Ga", "Ga", "Ga", "Ga", "Ga", "V", "V", "V", "V", "V", "Ga", "Ga", "Ga", "Ga", "Ga", "Ga", "Ga", "Ga", "Ga", "Ga", "V", "V", "V", "V", "V", "Ga", "Ga", "Ga", "Ga", "Ga"], "cartesian_positions_angstrom": [[-6.892, 7.33, -17.816], [-1.666, 7.321, -17.797], [3.565, 7.345, -17.816], [-4.28, 7.324, -17.786], [0.951, 7.311, -17.781], [-2.272, 13.474, -17.263], [-4.911, 13.499, -17.249], [-3.997, 4.786, -17.236], [1.187, 4.743, -17.155], [-1.384, 4.755, -17.165], [-0.479, 8.989, -16.309], [-5.693, 8.979, -16.291], [-8.325, 8.994, -16.281], [-3.093, 8.983, -16.284], [2.127, 8.976, -16.285], [-4.606, 11.185, -15.808], [0.627, 11.174, -15.783], [-1.993, 11.132, -15.599], [-1.122, 2.434, -15.564], [-7.224, 11.076, -15.434], [-6.745, 6.907, -15.168], [-5.024, 15.555, -15.184], [-1.515, 6.92, -15.097], [1.076, 6.884, -15.112], [-4.124, 6.901, -15.103], [-3.496, 13.342, -15.014], [-0.925, 13.358, -15.001], [-6.132, 13.308, -14.939], [-2.668, 4.61, -14.928], [-0.023, 4.59, -14.759], [0.109, 0.234, -13.785], [0.08, 9.318, -13.684], [-4.357, 9.35, -13.665], [0.235, 11.858, -13.232], [-4.647, 11.856, -13.239], [-2.2, 13.054, -12.494], [-1.737, 4.318, -12.381], [1.694, 4.304, -12.378], [2.277, 8.648, -12.251], [-2.15, 8.65, -12.258], [-6.506, 8.634, -12.193], [-2.163, 10.876, -10.805], [-2.099, 2.15, -10.773], [2.163, 6.444, -10.765], [-6.589, 10.871, -10.753], [-2.157, 6.454, -10.759], [-2.18, 15.139, -10.745], [0.031, 10.916, -9.258], [-4.348, 6.48, -9.223], [-4.357, 10.91, -9.253], [-4.369, 15.184, -9.222], [0.005, 6.546, -9.192], [0.007, 2.157, -9.144], [-4.354, 4.335, -7.674], [-4.36, 8.712, -7.716], [-4.36, 13.039, -7.668], [-0.002, -0.046, -7.679], [0.002, 4.362, -7.668], [0.004, 8.744, -7.692], [-2.179, 13.075, -6.152], [-6.537, 8.716, -6.152], [2.179, 4.358, -6.152], [2.179, 8.716, -6.152], [-2.179, 4.358, -6.152], [-2.179, 8.716, -6.152], [-2.179, 10.896, -4.608], [-6.537, 6.537, -4.608], [-6.537, 10.896, -4.608], [2.179, 6.537, -4.608], [-2.179, 2.179, -4.608], [-2.179, 6.537, -4.608], [0.0, 10.896, -3.064], [-4.358, 6.537, -3.064], [-4.358, 10.896, -3.064], [-4.358, 15.254, -3.064], [0.0, 2.179, -3.064], [0.0, 6.537, -3.064], [-4.358, 4.358, -1.532], [-4.358, 8.716, -1.532], [-4.358, 13.075, -1.532], [0.0, 0.0, -1.532], [0.0, 4.358, -1.532], [0.0, 8.716, -1.532], [-2.179, 13.075, 0.0], [-6.537, 8.716, 0.0], [2.179, 4.358, 0.0], [2.179, 8.716, 0.0], [-2.179, 4.358, 0.0], [-2.179, 8.716, 0.0], [-2.179, 10.896, 1.544], [-6.537, 6.537, 1.544], [-6.537, 10.896, 1.544], [2.179, 6.537, 1.544], [-2.179, 2.179, 1.544], [-2.179, 6.537, 1.544], [0.0, 10.896, 3.088], [-4.358, 6.537, 3.088], [-4.358, 10.896, 3.088], [-4.358, 15.254, 3.088], [0.0, 2.179, 3.088], [0.0, 6.537, 3.088], [-4.358, 4.358, 4.62], [-4.358, 8.716, 4.62], [-4.358, 13.075, 4.62], [0.0, 0.0, 4.62], [0.0, 4.358, 4.62], [0.0, 8.716, 4.62], [-2.179, 13.075, 6.152], [-6.537, 8.716, 6.152], [2.179, 4.358, 6.152], [2.179, 8.716, 6.152], [-2.179, 4.358, 6.152], [-2.179, 8.716, 6.152], [-2.153, 10.925, 7.723], [-6.506, 6.518, 7.691], [-6.577, 10.885, 7.694], [2.157, 6.546, 7.624], [-2.179, 2.205, 7.736], [-2.119, 6.507, 7.715], [-4.409, 15.24, 9.146], [-4.327, 6.319, 9.229], [0.101, 6.371, 9.245], [-4.391, 10.838, 9.241], [0.011, 2.293, 9.299], [-0.003, 10.955, 9.325], [-4.354, 8.575, 10.629], [0.053, 8.643, 10.627], [-8.695, 8.734, 10.638], [-5.307, 12.968, 11.076], [0.559, 4.255, 11.146], [-0.054, 12.871, 11.251], [-2.488, 14.16, 11.622], [-1.985, 5.381, 11.688], [-6.532, 8.361, 12.168], [2.236, 8.407, 12.183], [-2.145, 8.328, 12.274], [2.006, 4.179, 13.476], [-4.076, 12.943, 13.505], [-0.524, 4.183, 13.583], [-1.724, 1.933, 13.677], [-1.365, 12.881, 13.63], [-3.23, 4.16, 13.676], [-2.623, 10.705, 13.754], [-5.196, 10.646, 13.774], [0.884, 1.922, 13.795], [0.012, 10.611, 13.836], [0.506, 6.39, 14.11], [3.114, 6.346, 14.165], [-4.71, 6.37, 14.204], [-2.991, 15.028, 14.454], [-2.105, 6.274, 14.522], [-6.232, 8.516, 14.864], [1.583, 8.502, 14.887], [-3.62, 8.524, 14.884], [-1.002, 8.499, 14.899], [4.215, 8.509, 14.915], [-5.314, 12.718, 15.803], [0.812, 4.018, 15.827], [-2.714, 12.73, 15.861], [-1.8, 3.981, 15.886], [-0.085, 12.727, 15.907], [2.781, 10.158, 16.378], [-2.439, 10.178, 16.39], [-5.06, 10.147, 16.432], [-7.677, 10.145, 16.43], [0.169, 10.121, 16.477], [-7.457, 7.582, 17.01], [-4.833, 7.563, 16.984], [3.004, 7.565, 16.982], [-2.226, 7.617, 17.022], [0.388, 7.529, 16.982], [-6.505, 11.758, 18.005], [-3.892, 11.754, 18.016], [-0.399, 3.03, 18.013], [-1.276, 11.742, 18.043], [1.346, 11.74, 18.036], [0.706, 5.242, 18.381], [-5.391, 13.967, 18.358], [-1.909, 5.241, 18.388], [-2.784, 13.962, 18.387], [-4.526, 5.25, 18.375], [-7.582, 9.642, 19.092], [-4.97, 9.631, 19.075], [2.882, 9.628, 19.055], [-2.359, 9.638, 19.084], [0.262, 9.63, 19.099], [-6.079, 7.354, 19.311], [-3.452, 7.355, 19.32], [-4.332, 16.072, 19.326], [-0.844, 7.35, 19.317], [1.775, 7.355, 19.321], [0.838, 3.191, 20.421], [-5.264, 11.893, 20.414], [-1.772, 3.19, 20.416], [-2.654, 11.92, 20.42], [-0.034, 11.924, 20.417], [-2.891, 14.531, 20.976], [-4.637, 5.812, 20.965], [-5.504, 14.51, 20.952], [-2.019, 5.801, 20.964], [0.599, 5.801, 20.966], [-7.492, 8.42, 21.516], [-4.882, 8.422, 21.505], [2.97, 8.413, 21.502], [-2.271, 8.411, 21.512], [0.351, 8.397, 21.514], [2.036, 4.255, 22.605], [-4.074, 12.97, 22.602], [-0.585, 4.256, 22.606], [-1.452, 12.972, 22.606], [-3.201, 4.252, 22.602], [0.931, 1.977, 22.855], [-5.174, 10.678, 22.842], [-1.683, 1.973, 22.843], [-2.565, 10.692, 22.851], [0.056, 10.694, 22.85], [-3.008, 15.07, 23.578], [-4.748, 6.359, 23.552], [3.101, 6.365, 23.537], [-2.132, 6.36, 23.547], [0.487, 6.358, 23.558], [-6.249, 8.555, 23.928], [-3.645, 8.566, 23.911], [4.209, 8.574, 23.895], [-1.028, 8.578, 23.881], [1.601, 8.575, 23.885], [0.796, 4.052, 24.928], [-5.297, 12.73, 24.909], [-1.816, 4.02, 24.916], [-2.686, 12.778, 24.946], [-0.064, 12.769, 24.938]]}}], "notes_on_the_results": {"notes": ["the search could add or remove atoms at the chemical potentials given, as if from a reservoir, and the interface energy includes what that gained; had the two crystals been their only source, with pure elements left over or the alloy's proportions shifted, the same cells would give 1.31 J/m², or less if those elements reacted in turn", "along (001) this ordered alloy is a stack of pure planes, and the search tried only three of each face's four endings, so which parent compound's layer meets the contact, and a surplus of up to a plane, may come from that limit or from only a slight preference"]}, "run_times": ["structure search with the learned potential PET-MAD, 2 runs (195 to 231 atoms): 1,473 to 1,540 s each on 16 vCPUs (AMD EPYC).", "r²SCAN relaxation in our DFT code, 2 runs (195 to 231 atoms): 351 to 722 s each on 60 vCPUs (AMD EPYC, Intel Xeon).", "r²SCAN single point in our DFT code (195 atoms): 293 s on 60 vCPUs (AMD EPYC).", "r²SCAN single point in our DFT code (231 atoms): 190 s on 60 vCPUs (AMD EPYC)."]}